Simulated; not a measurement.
{"formula": "Na2BiMoF8", "space_group": "P2/m", "property": "band gap", "method": {"name": "HSE06, without phonons or spin–orbit coupling", "program": "dft", "known_error": "In our one test on a magnet of a 4d or 5d metal HSE06's gap was about 2 eV wider than the measured one, and in 44 magnetic insulators of 3d metals it missed by 0.7 eV on average."}, "notes": ["Whether the gap is direct is judged in the zone of the magnetic cell, which is twice as large as the crystal's primitive cell and folds its bands.", "Spin–orbit coupling, which is left out, may narrow this gap.", "In our tests on 266 insulators with bismuth, it took 0.45 eV off the gap in the median, and up to 1.7.", "Excitations within a partly filled d shell can absorb light far below this gap.", "An atomic sphere holds only a third to three quarters of a 4d or 5d ion's spin.", "The remaining notes are on the crystal's structure and ground state.", "The gap in r²SCAN+U may be too narrow, but a U on Mo or W can also open a gap in a crystal that is really a metal.", "r²SCAN+U can choose the wrong magnetic order, or give one to a crystal that really has none."], "structure": {"cell": {"a": 4.062, "b": 7.336, "c": 5.44, "beta": 93}, "sites": [["Na", "2i", 0, 0.2647, 0], ["Bi", "1g", 0.5, 0, 0.5], ["Mo", "1h", 0.5, 0.5, 0.5], ["F", "2m", 0.0162, 0, 0.2581], ["F", "2n", 0.0857, 0.5, 0.2684], ["F", "4o", 0.4365, 0.2694, 0.7292]], "relaxed_in": "r²SCAN+U (U = 2.7 eV on Mo)", "starting_structure": "a calculated one from the Alexandria database"}, "values": {"band_gap_eV": 2.58, "gap_type": "indirect", "least_direct_gap_eV": 2.65, "band_gap_with_spin_orbit_eV": null, "sizes_of_the_largest_moments_within_atomic_spheres_μB": {"Mo": 1.74}}, "ground_state": {"method": "r²SCAN+U", "program": "dft", "energy_above_hull_meV_per_atom": 49, "band_gap_eV": 2.69, "band_gap_with_spin_orbit_eV": 2.2, "magnetic_order": "antiferromagnetic"}, "notes_on_the_results": {"notes": ["HSE06 with spin–orbit coupling isn't set up here for magnets. The change that the coupling makes in r²SCAN+U would leave a gap of 2.09 eV, but what it does to this partly filled shell there needn't hold in HSE06."]}, "run_times": {"this_property": ["HSE06 single point with band energies (24 atoms, 24 k-points, bands at 2 k-points, spin-polarised): 22 s on 16 vCPUs (AMD EPYC).", "PBEsol+U single point (24 atoms, 9 k-points, spin-polarised): 13 s on 4 vCPUs (Intel Xeon).", "HSE06 single point (24 atoms, 24 k-points, spin-polarised): 50 s on 16 vCPUs (Intel Xeon).", "Together these used 20 vCPU-minutes."]}}